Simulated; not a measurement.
{"formula": "Zn3Ga4", "space_group": "R-3", "property": "relaxed structure and formation energy", "method": {"name": "r²SCAN", "program": "dft", "known_error": "On alloys and other crystals with few anions or none in our tests, it missed measured formation enthalpies by 0.05 eV per atom and volumes by 1.5% on average. Its competing phases and elements may have used any of our builds. Put on one zero, their energies agreed within 0.13 meV per atom in nine of ten, but about one magnetic run in fifty ended in another state."}, "notes": ["DFT took every step of the relaxation. No distortion of lower symmetry was looked for, except any that an order of spins or orbitals brings, so the crystal may be unstable against one.", "The hull is built from a list of measured and predicted phases of these elements, in the same method. Most of those were relaxed by a learned potential and then loosely by DFT, which in a few left the potential's cell as it was.", "The states at the Fermi level are averaged over about 0.1 eV.", "A label such as Ga1 counts that element's sites, in the structure's order.", "The formation energy is relative to hcp Zn and α-Ga.", "Our list of phases has no other structure of this formula, so none was compared."], "caution": "Some of these results are doubtful; see the notes after them.", "structure": {"cell": {"a": 11.808, "c": 5.832}, "sites": [["Zn", "18f", 0.0403, 0.2396, 0.313], ["Ga", "3a", 0, 0, 0], ["Ga", "3b", 0, 0, 0.5], ["Ga", "18f", 0.0395, 0.2327, 0.8077]], "relaxed_in": "r²SCAN", "before_relaxation": {"source": "a calculated one from the Alexandria database", "space_group": "R-3", "cell": {"a": 12.289, "c": 5.676}, "sites": [["Zn", "18f", 0.045, 0.2472, 0.2816], ["Ga", "3a", 0, 0, 0], ["Ga", "3b", 0, 0, 0.5], ["Ga", "18f", 0.0432, 0.2321, 0.7832]]}}, "values": {"formation_energy_eV_per_atom": 0.151, "energy_above_hull_meV_per_atom": 151, "cohesive_energy_eV_per_atom": 2.1, "band_gap_eV": 0.0, "states_at_fermi_level_per_eV_per_atom": 0.35, "unenhanced_sommerfeld_coefficient_mJ_per_K2_per_mol_of_atoms": 0.83, "density_g_per_cm3": 6.72, "volume_Å3_per_atom": 16.77, "magnetic_order": "none", "dimensions_of_bonding": 3, "is_polar": false, "nearest_neighbours_Å": {"Zn–Ga": 2.66, "Ga–Ga": 2.76}, "neighbours": {"Zn": "8 Ga at 2.66 to 3.20 Å and 3 Zn (1 at 2.69 and 2 at 3.12 Å)", "Ga1": "8 Ga (6 at 2.78 and 2 at 2.92 Å) and 6 Zn at 3.20 Å", "Ga2": "6 Zn at 2.84 Å and 8 Ga (2 at 2.92 and 6 at 3.11 Å)", "Ga3": "6 Zn at 2.66 to 2.95 Å and 5 Ga at 2.76 to 3.22 Å"}, "lowest_mixture_of_other_formulas": [{"formula": "Ga", "share_of_atoms": 0.571}, {"formula": "Zn", "share_of_atoms": 0.429}], "energy_above_that_mixture_meV_per_atom": 151, "lower_form_from_a_second_start": {"space_group": "R-3", "cell": {"a": 11.288, "c": 6.512}, "sites": [["Zn", "18f", -0.0921, 0.1802, 0.4986], ["Ga", "3a", 0, 0, 0], ["Ga", "3b", 0, 0, 0.5], ["Ga", "18f", 0.0311, 0.2324, 0.8546]]}}, "notes_on_the_results": {"notes": ["Started from a learned potential's guess instead, DFT relaxes the crystal into another form, with space group R-3 and 17.11 Å³ per atom, which is 42 meV per atom lower, and which the energy above the hull doesn't count.", "Neighbours in that form: Zn has 6 Ga at 2.61 to 2.85 Å and 3 Zn (1 at 2.68 and 2 at 2.71 Å). Ga1 has 8 Ga (6 at 2.64 and 2 at 3.26 Å) [cube]. Ga2 has 6 Zn at 2.71 Å and 2 Ga at 3.26 Å. Ga3 has 5 Zn at 2.61 to 2.85 Å and 6 Ga (2 at 2.64 to 2.77 and 4 at 3.11 to 3.19 Å).", "The other values and the later notes are of the crystal, and not of that form.", "No lower state came from starting with parallel spins."]}, "run_times": {"relaxation_and_ground_state": ["The learned potential PET-MAD, first guess at the structure, which DFT may not use (14 atoms): 13 s on 4 vCPUs (Intel Xeon).", "r²SCAN single point, 4 runs (14 atoms): from 19 s (135 k-points, light settings) to 24 s (54 k-points, spin-polarised) on 4 vCPUs (Intel Xeon), summing to 83 s.", "r²SCAN single point, 6 runs (14 atoms): from 5 s (135 k-points, spin-polarised, light settings) to 9 s (175 k-points, spin-polarised, light settings) on 16 vCPUs, summing to 44 s.", "r²SCAN relaxation, 5 runs (14 atoms): from 8 s (80 k-points, 6 steps) to 29 s (175 k-points, 13 steps) on 16 vCPUs, summing to 72 s.", "r²SCAN single point with band energies (14 atoms, 224 k-points, bands at 192 k-points): 11 s on 16 vCPUs (AMD EPYC).", "Together these used 40 vCPU-minutes."]}}